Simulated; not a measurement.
{"formula": "Tl2HgAuCl6", "space_group": "C2/m", "property": "magnetic ground state among collinear orders", "method": {"name": "r²SCAN+rVV10", "program": "dft", "known_error": "On insulators without a U in our tests, it told rightly whether a magnet has a net moment or is an antiferromagnet in 124 of 135, missed measured ordered moments by 0.4 μB on average, and gave an order to 9 of 22 that really have none. Its competing phases and elements may have used any of our builds. Put on one zero, their energies agreed within 0.13 meV per atom in nine of ten, but about one magnetic run in fifty ended in another state."}, "notes": ["The moments are spins alone, and a site's is that within a sphere whose radius is about 0.4 of its atom's shortest bond.", "A label such as Cl2 counts that element's sites, in the structure's order.", "The values with spin–orbit coupling rest on a further run, with no atom moved and the spins started along c. All the others leave it out.", "Without a U, the gap in r²SCAN+rVV10 of a compound with moments on an open d shell can be several times too narrow."], "caution": "Some of these results are doubtful; see the notes after them.", "structure": {"cell": {"a": 11.563, "b": 6.943, "c": 8.02, "beta": 118.75}, "sites": [["Tl", "4i", 0.2168, 0, 0.7042], ["Hg", "2a", 0, 0, 0], ["Au", "2d", 0, 0.5, 0.5], ["Cl", "4i", 0.229, 0, 0.1222], ["Cl", "8j", 0.053, 0.2535, 0.3325]], "relaxed_in": "r²SCAN+rVV10", "starting_structure": "a calculated one from the Alexandria database"}, "values": {"magnetic_order": "antiferromagnetic", "kind_of_order_is_decided_in_this_method": true, "net_moment_μB_per_formula_unit": 0.0, "site_moments_μB": {"Au": [0.39, -0.39], "Cl2": [0.09, -0.09]}, "with_spin_orbit": {"sizes_of_spin_moments_μB": {"Au": 0.38}}, "without_it_on_the_same_k_points": {"sizes_of_spin_moments_μB": {"Au": 0.39}}, "list_of_orders": [{"order": "the ground state's order (spins opposed in half of the Au–Au pairs at 6.75 Å and none at 7.98 Å)", "energy_meV_per_magnetic_atom": -22}, {"order": "spins opposed in half of the Au–Au pairs at 6.75 Å and all at 7.98 Å", "energy_meV_per_magnetic_atom": -19.3}, {"order": "spins opposed in all of the Au–Au pairs at 6.75 Å and all at 7.98 Å", "energy_meV_per_magnetic_atom": -3.7}, {"order": "spins opposed in none of the Au–Au pairs at 6.75 Å and all at 7.98 Å", "energy_meV_per_magnetic_atom": -3.4}, {"order": "parallel spins", "energy_meV_per_magnetic_atom": 0}]}, "ground_state": {"method": "r²SCAN+rVV10", "program": "dft", "energy_above_hull_meV_per_atom": 45}, "notes_on_the_results": {"notes": ["By their coarse meshes of k-points, the list's energies can be several meV off.", "Spins are opposed in half of the Au–Au pairs at 6.74 Å and in all at 6.94 Å. The spins form alternating (110) layers, 5.7 Å apart. With its spins parallel, the net moment is 1.00 μB per formula unit, which counts the spin outside the spheres too.", "This is the lowest state found from seven collinear starts. The list's distances and energies, per Au, are from rougher runs with fewer k-points, on the structure relaxed from parallel spins. With the two compared states relaxed and with the full k-points, this state lies 25 meV per Au below parallel spins. The list leaves out further states, from +0.6 up."]}}